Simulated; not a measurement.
{"material": "perovskite BaTiO₃ with 1 Zn for Ti and 2 Nb for Ti in 8 formula units, in the lowest arrangement found, stress-free", "wanted": "its permittivity, soft modes and gap, as a capacitor's dielectric", "series": ["perovskite ATiO₃ with 1 Zn for Ti and 2 Nb for Ti in 8 formula units, in the lowest arrangement found, stress-free: A changes", "perovskite BaTiO₃ with 1 M for Ti and 2 Nb for Ti in 8 formula units, in the lowest arrangement found, stress-free: M changes", "perovskite BaTiO₃ with 1 Zn for Ti in 8 formula units, made neutral, in the lowest arrangement found, stress-free: what makes it neutral changes", "perovskite BaTiO₃ with 1 Zn for Ti and 2 M for Ti in 8 formula units, in the lowest arrangement found, stress-free: M changes", "perovskite BaMO₃ with 1 Zn for M and 2 Nb for M in 8 formula units, in the lowest arrangement found, stress-free: M changes"], "method": "Plane-wave PAW DFT in VASP 6.6.1 (a patched build, r10), at 0 K and without spin, in a neutral periodic cell, Ba₈Ti₅ZnNb₂O₂₄. It has a cutoff of 600 eV, mostly the GW potentials, a correction for Pulay stress, and 8 k-points, moved a quarter of a step off Γ. The learned potential PET-MAD relaxed all 6 distinct arrangements of the added and missing atoms. It then searched for distortions from 190 shaken starts, and PBEsol relaxed its lowest 6 minima and went on from the lowest. The arrangements had two searches, of which the second and longer favoured symmetric ones, and replaced the first only if PBEsol put it 3 meV per formula unit lower. As the cell repeats, its added Zn and Nb atoms form endless sheets of sites under 4 Å apart. Each functional relaxed the atoms and the lattice itself, and went on downhill wherever a vibration at Γ was unstable, alone or with a strain, whose stiffness was taken from the learned potential. So only distortions with this cell's period were tried. Force constants are by central differences: along all 117 directions in PBEsol, and along the soft and polar ones (15 in r²SCAN+rVV10 and 21 in the LDA) in the others, with PBEsol's between the rest. Optical permittivities and Born charges are by perturbation theory, which VASP doesn't have for meta-GGAs. So each permittivity that is labelled r²SCAN+rVV10 has that functional's structure and forces, but PBEsol's optical part and Born charges on that structure. For fields of 1 MV/cm, the atoms are relaxed at fixed strain under the field's forces on their zero-field Born charges, with the symmetry that the field leaves. Gaps are on a finer mesh through Γ. A hybrid's is for the r²SCAN+rVV10 structure, as PBEsol's gap there plus the hybrid's change from it on a coarse mesh. The dielectric-dependent hybrid is PBE0 with its share of exact exchange set to 1 over PBEsol's mean optical permittivity there. In r²SCAN+rVV10 the force on an atom of Zn has a numerical ripple as it crosses the real-space grid. That was measured by sliding the whole crystal rigidly, at one k-point, and taken off the force constants, though some of it remains in the structure and in the values in a field. ", "definitions": "Permittivities are relative and at fixed strain, for one domain with classical ions at 0 K, and have no part from moving walls, hopping defects or carriers. a, b and c are the conventional axes of the ideal perovskite structure, as this cell deforms them. Where it shears them, values along a, b and c are along the three perpendicular directions that lie nearest to them. A mean is a third of the trace. A numerical range is for every force constant being 0.1 eV/Å² stiffer or softer, and a permittivity is given as over a value where a direction that carries a dipole is too flat to resolve. The permittivity between two fields is the change in electric displacement over the change in field, each applied to the relaxed cell. An axis's soft mode is the lowest transverse vibration that gives at least a tenth of the ions' permittivity along it, or else the one that gives most. Where several give about a tenth, a slight change in the forces can change which that is. A negative frequency is an imaginary one. A polar distortion is one that allows a polarisation which the ions on their ideal sites wouldn't, and may be only a dopant's off-centring. Shifts are from the nearest ideal sites, less the anions' mean shift. Their polarisation has no part from the electrons, and includes that of the atoms that move around a dopant or vacancy, which isn't ferroelectricity. Space groups hold within 0.012 Å, and coordinations are Hoppe's effective ones. A cell's framework is the bonds of the cations on Ti's sites, up to 1.3 times each one's mean length. The cell counts as its phase while it keeps most of the ideal framework's bonds, gains few others, and keeps roughly its shape, so it may be tilted, distorted, or rebuilt around a dopant.", "known_errors": ["Against measurements, where the first method is judged by marks that were set beforehand. In these checks alone, a cell with any polar distortion counts as having a 1/ε of 0, since none of the measured crystals is ferroelectric.", "1/ε of titanates and KTaO₃ at room temperature, in r²SCAN+rVV10, PBEsol and the LDA: 5 values are off by a mean 46%, 61% and 32%, or with signs −43%, −61% and −12% (mark 20%). That misses. Scored again afterwards, with each polar cell's own permittivity: 5 values are off by a mean 36%, 42% and 32%, or with signs −33%, −41% and −12%.", "1/ε of rutile, titanates and BaZrO₃ under 50 K, in r²SCAN+rVV10, PBEsol and the LDA: 6 values are off by a mean 32%, 49% and 31%, or with signs −27%, −49% and −2.7% (mark 20%). That misses.", "1/ε between undoped oxides or their axes, in r²SCAN+rVV10, PBEsol and the LDA: 20 changes are off by 23%, 24% and 26% of their mean size (mark 50%); the sign is right in 20, 20 and 20 of 20 (mark 80%). That passes. Scored again afterwards, with each polar cell's own permittivity: 20 changes are off by 24%, 26% and 26% of their mean size; the sign is right in 20, 19 and 20 of 20.", "1/ε with doping or alloying, in rutile, perovskites and MgO, where Al in rutile has only a sign, in r²SCAN+rVV10, PBEsol and the LDA: 7 changes are off by 132%, 122% and 136% of their mean size (mark 50%); the sign is right in 8, 5 and 7 of 10 (mark 80%). That misses. Scored again afterwards, with each polar cell's own permittivity: 7 changes are off by 62%, 72% and 63% of their mean size; the sign is right in 8, 6 and 7 of 10.", "Whether a crystal, alloy or strained film is ferroelectric when cold, in r²SCAN+rVV10, PBEsol and the LDA: it's right in 17, 15 and 17 of 19 (mark 80%). That passes.", "SrTiO₃'s permittivity between ±1 MV/cm at room temperature, from a fit that is probably extrapolated, and which of two directions in rutile a field lowers more, in r²SCAN+rVV10, PBEsol and the LDA: 1 value is off by 39%, 54% and 17%, or with signs 39%, 54% and 17% (mark 30%); the sign is right in 1, 1 and 1 of 1 (mark 100%). That misses.", "Undoped oxides' soft modes at room temperature, in r²SCAN+rVV10, PBEsol and the LDA: 11 values are off by a mean 17%, 27% and 15%, or with signs −14%, −27% and −9% (mark 15%). That misses.", "Undoped oxides' lattice constants at room temperature, in r²SCAN+rVV10, PBEsol and the LDA: 12 values are off by a mean 0.2%, 0.3% and 1.2%, or with signs −0.2%, −0.3% and −1.2% (mark 0.5%). That passes.", "Undoped oxides' optical permittivity, which for the first method is PBEsol's on its structure, in r²SCAN+rVV10, PBEsol and the LDA: 7 values are off by a mean 15%, 16% and 15%, or with signs 15%, 16% and 15% (mark 10%). That misses.", "Undoped oxides' gaps, mostly optical ones, in HSE06, the dielectric-dependent hybrid, r²SCAN+rVV10, PBEsol and the LDA: 18 values are off by a mean 8%, 6%, 29%, 42% and 40%, or with signs −2.6%, 3.0%, −29%, −42% and −40% (mark 10%); 11 changes are off by 38%, 20%, 38%, 48% and 43% of their mean size (mark 50%); the sign is right in 10, 11, 10, 9 and 10 of 11 (mark 80%). That passes.", "A ferroelectric cell's permittivity is that of one frozen domain. So a dopant or strain that makes it more polar can lower it here, and yet raise it at room temperature, by bringing the Curie point nearer. No such permittivity has a check against measurements.", "A finer k-mesh moved a soft mode's force constant by up to 0.1 eV/Å² in rutile, anatase and SrTiO₃, which is about 3% of a permittivity of 100, and 30% of one of 1,000. Equivalent axes can differ by as much. Four cases were repeated whole on finer meshes, which moved their gaps by under 1%.", "In the first 63 repeats in Quantum ESPRESSO, with other potentials, PBEsol's 1/ε differed by a median 3%. Soft crystals differed more: KTaO₃'s permittivity was about 330 here and 2,500 there, and BaO's 109 and 75.", "A doped cell is one arrangement, and not an average over them. So the arrangement, and the cell's shape, can decide the sign of a change, and of a trend with the share.", "The learned potential slightly favours polar forms. Of the first 135 cells that were searched again from another seed, two ended lower, by 1 and 4 meV per formula unit. "], "doubts": ["Some of these results are doubtful; see the notes after them."], "static_permittivity_along_a_b_c": {"r²SCAN+rVV10": [117, 44.3, 44.3], "PBEsol": [116, 52.3, 52.3], "LDA": [94.1, 87.8, 87.8]}, "mean_static_permittivity": {"r²SCAN+rVV10": 68.6, "PBEsol": 73.5, "LDA": 89.9}, "principal_static_permittivities": {"r²SCAN+rVV10": [35.5, 52.0, 118], "PBEsol": [42.1, 61.2, 117], "LDA": [70.4, 97.9, 102]}, "optical_permittivity_along_a_b_c": {"PBEsol on the r²SCAN+rVV10 structure": [5.7, 5.61, 5.61], "PBEsol": [5.73, 5.66, 5.66], "LDA": [5.83, 5.84, 5.84]}, "along a (the most polarisable axis in PBEsol)": {"static_permittivity's_numerical_range": {"r²SCAN+rVV10": [110, 125], "PBEsol": [109, 124], "LDA": [90.0, 98.8]}, "permittivity_between_fields_of_±1_MV_per_cm": {"r²SCAN+rVV10": 103, "PBEsol": 104, "LDA": 87.2}, "polarisation_gained_in_each_field_uC_per_cm2": {"r²SCAN+rVV10": [6.39, 11.61], "PBEsol": [6.75, 11.47], "LDA": [6.55, 8.72]}, "energy_stored_in_each_field_J_per_cm3": {"r²SCAN+rVV10": [2.78, 5.05], "PBEsol": [2.96, 5.2], "LDA": [3.0, 4.27]}}, "soft_mode_along_a_b_c_per_cm": {"r²SCAN+rVV10": [93, 135, 135], "PBEsol": [93, 126, 126], "LDA": [106, 93, 93]}, "its_share_of_the_ions'_permittivity": {"r²SCAN+rVV10": [0.68, 0.12, 0.12], "PBEsol": [0.27, 0.17, 0.17], "LDA": [0.14, 0.15, 0.15]}, "the_cell's_lowest_and_highest_optical_vibration_per_cm": {"PBEsol": [86, 788]}, "gap_eV": {"r²SCAN+rVV10": 2.22, "PBEsol": 1.8, "LDA": 1.51, "HSE06": 3.42, "dielectric-dependent hybrid": 3.5}, "dielectric-dependent_hybrid's_share_of_exact_exchange": 0.177, "space_group": {"r²SCAN+rVV10": "Cm, with a polar distortion", "PBEsol": "Cm, with a polar distortion", "LDA": "Cm, with a polar distortion"}, "a_b_c_A": {"r²SCAN+rVV10": [4.027, 4.044, 4.044], "PBEsol": [4.016, 4.028, 4.028], "LDA": [3.986, 3.982, 3.982]}, "angles_deg": {"r²SCAN+rVV10": [90.2, 90.1, 89.9], "PBEsol": [90.1, 90.1, 89.9], "LDA": [90.1, 90.0, 90.0]}, "volume_per_formula_unit_A3": {"r²SCAN+rVV10": 65.86, "PBEsol": 65.17, "LDA": 63.21}, "mean_polar_shift_of_Ti_along_a_b_c_A": {"r²SCAN+rVV10": [0.067, 0.116, -0.116], "PBEsol": [0.066, 0.111, -0.111], "LDA": [0.057, 0.079, -0.079]}, "polarisation_of_the_ions'_shifts_by_formal_charges_uC_per_cm2": {"r²SCAN+rVV10": 17.6, "PBEsol": 17.3, "LDA": 12.7}, "mean_angle_at_the_anions_that_join_octahedra_deg": {"r²SCAN+rVV10": 173.8, "PBEsol": 174.0, "LDA": 175.4}, "what_explains_them_in_r²SCAN+rVV10": {"by_element": {"Ba": {"mean_bond_A": 2.852, "shortest_bond_A": 2.737, "coordination": 11.9, "largest_shift_A": 0.14, "mean_PBEsol_born_charge_along_a_b_c_e": [2.79, 2.82, 2.82]}, "Zn": {"mean_bond_A": 2.12, "shortest_bond_A": 2.101, "coordination": 6.0, "largest_shift_A": 0.04, "mean_PBEsol_born_charge_along_a_b_c_e": [3.08, 3.04, 3.04]}, "Nb": {"mean_bond_A": 1.985, "shortest_bond_A": 1.926, "coordination": 5.7, "largest_shift_A": 0.1, "mean_PBEsol_born_charge_along_a_b_c_e": [7.83, 6.91, 6.91]}, "Ti": {"mean_bond_A": 1.945, "shortest_bond_A": 1.839, "coordination": 5.0, "largest_shift_A": 0.21, "mean_PBEsol_born_charge_along_a_b_c_e": [6.06, 5.99, 5.99]}, "O": {"largest_shift_A": 0.14, "mean_PBEsol_born_charge_along_a_b_c_e": [-2.97, -2.89, -2.89]}}, "framework's_bonds": {"ideal": 48, "lost": 0, "new": 0}, "valence_edge": {"over_the_mean_potential_at_the_oxygen_cores_eV": 122.48, "elements'_shares": {"O": 0.76, "Zn": 0.18, "Ti": 0.05}}, "conduction_edge": {"over_the_mean_potential_at_the_oxygen_cores_eV": 124.7, "elements'_shares": {"Ti": 0.66, "Nb": 0.22, "O": 0.11}}}, "changes": {"from": "perovskite BaTiO₃, stress-free", "1000 over the mean static permittivity": {"r²SCAN+rVV10": -5.9, "PBEsol": -4.3, "LDA": -0.1, "methods_agree_on_the_sign": "too close to tell"}, "the permittivity between fields of ±1 MV/cm along the most polarisable axis": {"r²SCAN+rVV10": 49.6, "PBEsol": 37.6, "LDA": -171.8, "methods_agree_on_the_sign": "no"}, "the gap, in eV": {"r²SCAN+rVV10": -0.53, "PBEsol": -0.52, "LDA": -0.62, "HSE06": -0.45, "dielectric-dependent hybrid": -0.38, "methods_agree_on_the_sign": "yes"}}, "r²SCAN+rVV10_structure": {"cell_A": [[8.055, 0.006, -0.006], [0.006, 8.088, -0.011], [-0.006, -0.011, 8.088]], "fractional_positions": {"Ba": "0.9994 0.0077 0.0015; 0.9993 0.0077 0.4923; 0.9995 0.4985 0.0015; 0.9994 0.4985 0.4923; 0.5037 0.0076 0.0019; 0.5051 0.0075 0.4925; 0.5026 0.4982 0.0018; 0.5037 0.4981 0.4924", "Zn": "0.2505 0.2500 0.2500", "Nb": "0.2522 0.2572 0.7500; 0.2522 0.7500 0.2428", "Ti": "0.2620 0.7590 0.7410; 0.7504 0.2625 0.2375; 0.7529 0.2625 0.7417; 0.7529 0.7583 0.2375; 0.7628 0.7615 0.7385", "O": "0.2491 0.2467 0.9903; 0.9840 0.2465 0.2535; 0.2490 0.9879 0.2536; 0.2490 0.2464 0.5121; 0.9970 0.2477 0.7520; 0.2479 0.9934 0.7512; 0.2476 0.7487 0.0017; 0.9970 0.7480 0.2523; 0.2491 0.5097 0.2533; 0.2479 0.7488 0.5066; 0.9925 0.7467 0.7533; 0.2476 0.4983 0.7513; 0.7497 0.2484 0.0016; 0.5156 0.2467 0.2533; 0.7497 0.9872 0.2517; 0.7497 0.2483 0.5128; 0.4997 0.2475 0.7521; 0.7478 0.9911 0.7535; 0.7475 0.7463 0.0086; 0.4997 0.7479 0.2525; 0.7497 0.4984 0.2516; 0.7478 0.7465 0.5089; 0.4897 0.7468 0.7532; 0.7475 0.4914 0.7537"}}, "notes_on_the_results": {"doubts": ["In r²SCAN+rVV10, PBEsol and the LDA the cell is polar, so its permittivity may be a frozen ferroelectric's, and far from that at room temperature."]}, "run_times": ["a search with the learned potential PET-MAD (40 atoms): 281 s on 16 vCPUs (AMD EPYC).", "a search with the learned potential PET-MAD (40 atoms): 490 s on 32 vCPUs (AMD EPYC).", "PBEsol relaxation in VASP, 11 runs (40 atoms): 349 to 2,885 s each on 32 vCPUs (AMD EPYC, Intel Xeon).", "PBEsol forces on displaced atoms in VASP, 8 runs (40 atoms): 1,545 to 2,148 s each on 32 vCPUs (AMD EPYC, Intel Xeon).", "r²SCAN+rVV10 relaxation in VASP (40 atoms): 1,510 s on 32 vCPUs (Intel Xeon).", "PBEsol permittivity and Born charges by perturbation theory in VASP, 2 runs (40 atoms): 1,989 to 2,383 s each on 32 vCPUs (AMD EPYC).", "r²SCAN+rVV10 forces on displaced atoms in VASP, 6 runs (40 atoms): 814 to 1,782 s each on 32 vCPUs (AMD EPYC, Intel Xeon).", "r²SCAN+rVV10 forces on a crystal that slides across the grid in VASP (40 atoms): 2,117 s on 16 vCPUs (AMD EPYC).", "r²SCAN+rVV10 relaxation under constant forces in VASP, 4 runs (40 atoms): 1,152 to 1,910 s each on 32 vCPUs (AMD EPYC, Intel Xeon).", "r²SCAN+rVV10 levels on a fine mesh in VASP (40 atoms): 1,378 s on 32 vCPUs (AMD EPYC).", "PBEsol relaxation under constant forces in VASP, 2 runs (40 atoms): 436 to 718 s each on 32 vCPUs (AMD EPYC, Intel Xeon).", "PBEsol levels on a fine mesh in VASP, 2 runs (40 atoms): 784 to 850 s each on 32 vCPUs (AMD EPYC).", "LDA relaxation in VASP (40 atoms): 641 s on 32 vCPUs (AMD EPYC).", "LDA forces on displaced atoms in VASP, 3 runs (40 atoms): 199 to 1,901 s each on 32 vCPUs (AMD EPYC, Intel Xeon).", "LDA permittivity and Born charges by perturbation theory in VASP (40 atoms): 2,207 s on 32 vCPUs (Intel Xeon).", "LDA relaxation under constant forces in VASP, 2 runs (40 atoms): 366 to 521 s each on 32 vCPUs (AMD EPYC, Intel Xeon).", "LDA levels on a fine mesh in VASP (40 atoms): 464 s on 32 vCPUs (Intel Xeon).", "HSE06 single point in VASP (40 atoms): 1,205 s on 32 vCPUs (AMD EPYC).", "dielectric-dependent hybrid single point in VASP (40 atoms): 993 s on 32 vCPUs (Intel Xeon)."]}